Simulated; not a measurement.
{"formula": "CaAg8Al4", "space_group": "I4/mmm", "property": "relaxed structure and formation energy", "method": {"name": "r²SCAN", "program": "dft", "known_error": "On alloys and other crystals with few anions or none in our tests, it missed measured formation enthalpies by 0.05 eV per atom and volumes by 1.5% on average. Its competing phases and elements may have used any of our builds. Put on one zero, their energies agreed within 0.13 meV per atom in nine of ten, but about one magnetic run in fifty ended in another state."}, "notes": ["A learned potential took the relaxation's first steps, and DFT finished it. No distortion of lower symmetry was looked for, except any that an order of spins or orbitals brings, so the crystal may be unstable against one.", "The hull is built from a list of measured and predicted phases of these elements, in the same method. Most of those were relaxed by a learned potential and then loosely by DFT, which in a few left the potential's cell as it was.", "In our tests the cohesive energies of 22 transition metals missed by 0.4 eV per atom on average, and a compound carries its elements' errors in proportion.", "The states at the Fermi level are averaged over about 0.1 eV.", "A label such as Ag1 counts that element's sites, in the structure's order.", "The formation energy is relative to fcc Ca, fcc Ag and fcc Al.", "Our list of phases has no other structure of this formula, so none was compared."], "structure": {"cell": {"a": 9.285, "c": 5.35}, "sites": [["Ca", "2a", 0, 0, 0], ["Ag", "8i", 0.3441, 0, 0], ["Ag", "8j", 0.2811, 0.5, 0], ["Al", "8f", 0.25, 0.25, 0.25]], "relaxed_in": "r²SCAN", "before_relaxation": {"source": "a calculated one from the Open Quantum Materials Database", "space_group": "I4/mmm", "cell": {"a": 9.334, "c": 5.371}, "sites": [["Ca", "2a", 0, 0, 0], ["Ag", "8i", 0.3434, 0, 0], ["Ag", "8j", 0.2816, 0.5, 0], ["Al", "8f", 0.25, 0.25, 0.25]]}}, "values": {"formation_energy_eV_per_atom": -0.184, "energy_above_hull_meV_per_atom": 0, "cohesive_energy_eV_per_atom": 3.22, "band_gap_eV": 0.0, "states_at_fermi_level_per_eV_per_atom": 0.26, "unenhanced_sommerfeld_coefficient_mJ_per_K2_per_mol_of_atoms": 0.61, "density_g_per_cm3": 7.28, "volume_Å3_per_atom": 17.74, "magnetic_order": "none", "dimensions_of_bonding": 3, "is_polar": false, "nearest_neighbours_Å": {"Al–Al": 2.68, "Ag–Al": 2.69, "Ca–Ag": 3.2}, "neighbours": {"Ca": "12 Ag (4 at 3.20 and 8 at 3.36 Å) and 8 Al at 3.54 Å", "Ag1": "4 Al at 2.82 Å, 9 Ag (5 at 2.89 to 2.98 and 4 at 3.37 Å) and 1 Ca at 3.20 Å", "Ag2": "4 Al at 2.69 Å, 6 Ag (2 at 2.87, 2 at 2.92 and 2 at 2.98 Å) and 2 Ca at 3.36 Å [distorted icosahedron]", "Al": "2 Al at 2.68 Å, 8 Ag (4 at 2.69 and 4 at 2.82 Å) and 2 Ca at 3.54 Å [icosahedron]"}, "lowest_mixture_of_other_formulas": [{"formula": "Ag4Al", "space_group": "P2_13", "share_of_atoms": 0.538, "formation_energy_eV_per_atom": -0.062, "structure_is_by_analogy": true}, {"formula": "CaAg2Al3", "space_group": "P6/mmm", "share_of_atoms": 0.277, "formation_energy_eV_per_atom": -0.302, "structure_is_from": "Alexandria"}, {"formula": "CaAg3Al2", "space_group": "Cmmm", "share_of_atoms": 0.185, "formation_energy_eV_per_atom": -0.275, "structure_is_by_analogy": true}], "energy_above_that_mixture_meV_per_atom": -16}, "notes_on_the_results": {"notes": ["The relaxed crystal is itself among the listed phases, one from OQMD.", "No lower state came from starting with parallel spins."]}, "run_times": {"relaxation_and_ground_state": ["The learned potential PET-MAD, first guess at the structure, which DFT may not use (13 atoms): 13 s on 4 vCPUs (AMD EPYC).", "r²SCAN single point, 5 runs (13 atoms): from 12 s (160 k-points, light settings) to 20 s (384 k-points) on 4 vCPUs (AMD EPYC), summing to 80 s.", "r²SCAN relaxation, 2 runs (13 atoms): 8 s (160 k-points, 5 steps) and 12 s (384 k-points, 4 steps) on 16 vCPUs (AMD EPYC).", "r²SCAN single point with band energies (13 atoms, 180 k-points, bands at 94 k-points): 15 s on 16 vCPUs (AMD EPYC).", "Together these used 16 vCPU-minutes."]}}